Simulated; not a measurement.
{"formula": "BaSrIn4", "space_group": "Imm2", "property": "optical response and colour of a metal", "method": {"name": "r²SCAN", "program": "dft", "known_error": "In our tests on 21 metals, its reflectance near 633 nm missed the measured one by 4 percentage points in the median, but by 19 to 28 in copper, TiN and AuAl₂, and in an earlier test by 38 in VN."}, "notes": ["The spectrum is that of independent particles, without local fields or spin–orbit coupling. The free electrons' damping isn't calculated, but taken as 0.1 eV. The transitions between bands are smeared by 0.1 eV, and their lifetimes, which would smooth peaks and dips, are left out.", "A reflectance is a flat surface's at normal incidence, and the colour is that of its mirror reflection in daylight. They and ε are means over polarisations. The film is free-standing and has that mean ε, and the sunlight is AM1.5G. The sphere is far smaller than the wavelength, and a value for a range is a mean over photon energy.", "The lowest plasmon is taken as the first energy at which ε₁ rises through zero with an ε₂ under 2, or under 5 if that zero is sharp. The strongest peak of energy loss can lie far higher. Over 8 eV ε₁ often grazes zero, so the plasmon can be many eV wide, and another zero could have counted. Its energy hasn't been tested against measurement."], "caution": "The crystal's structure or ground state is in some doubt; see the notes after the results.", "values": {"unscreened_plasma_energy_of_free_electrons_eV": 2.36, "least_unscreened_plasma_energy_over_polarisations_eV": 1.98, "polarisation_of_plasmon_and_onset": "along a", "lowest_plasmon_eV": 10.62, "interband_onset_eV": null, "reflectance_percent": {"450 nm": 65, "550 nm": 63, "633 nm": 60, "650 nm": 58}, "permittivity_at_633_nm": {"ε1": 7.6, "ε2": 35}, "interband_ε2": {"0.5 eV": 28, "0.75 eV": 28, "1 eV": 24, "1.25 eV": 27, "1.5 eV": 27, "2 eV": 36, "3 eV": 14, "5 eV": 3.6}, "colour_CIELAB": {"L*": 83, "a*": 0, "b*": -1, "C*": 1}, "sunlight_absorbed_by_an_opaque_piece_percent": 42, "daylight_through_a_10_nm_film_percent": 14, "width_of_hyperbolic_range_eV": 0.0, "absorption_of_a_small_sphere_in_water_um2_per_um3": {"400 to 700 nm": 12, "700 to 1350 nm": 3.7}, "mean_interband_ε2_from_800_to_2500_nm": 27}, "structure": {"cell": {"a": 5.215, "b": 8.427, "c": 8.559}, "sites": [["Ba", "2a", 0, 0, 0], ["Sr", "2b", 0, 0.5, 0.0881], ["In", "4d", 0, 0.1849, 0.3901], ["In", "4d", 0, 0.3166, 0.7125]], "relaxed_in": "r²SCAN", "starting_structure": "a calculated one from the Alexandria database"}, "ground_state": {"method": "r²SCAN", "program": "dft", "energy_above_hull_meV_per_atom": 17, "magnetic_order": "none"}, "notes_on_the_results": {"notes": ["The free electrons' plasma energy is 2.36 eV (2.9 along a, 2.0 along b and 2.1 along c). The plasmon is given for light polarised along a, where the crystal conducts best. That polarisation's ε₁ first rises through zero at 0.46 eV, but with an ε₂ of 57 that is too damped to count as a plasmon. The lowest zero that is sharp, or has little loss, is the plasmon at 10.62 eV.", "Up to 8 eV, the mean ε₂ of the transitions between bands has a local peak of 36 at 2.0 eV. For light polarised along a, the ε₂ of the transitions between bands is already over 1 at 0.3 eV, the lowest energy that is looked at, so no onset is given. A clear window, in which it stays under 1 just above the plasmon, is looked for only where the plasmon lies under 5 eV.", "At 633 nm, depending on the polarisation, it reflects 58% along a, 61% along b and 60% along c, a contrast of 3 points.", "The absorption of a small sphere of it in water has no strong, clear peak between 0.5 and 5 eV, but rises to 154 μm² per μm³ by 5 eV. The sphere's plasmon needs ε₁ near −3.5 and a small ε₂.", "From 0.72 eV to 0.94 eV, ε₁ is negative for one polarisation and positive for another, and that is the widest of several such stretches. But to count as hyperbolic it has to be larger in size than ε₂ in both, and no such range is 0.05 eV wide. Within that stretch it comes nearest at 0.84 eV, where ε is −4.7 + 36i along a, 24 + 14i along b and 22 + 25i along c.", "The remaining notes are on the crystal's structure and ground state.", "Another structure of this formula, one from OQMD in space group P-6m2, lies 7 meV per atom below the crystal."]}, "run_times": {"this_property": ["r²SCAN single point with independent-particle optics (6 atoms, 320 k-points, 80-point k-mesh for the optics, 98 bands, k·p interpolation between the k-points): 80 s on 4 vCPUs (Intel Xeon)."]}}